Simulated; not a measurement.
{"formula": "Ca4MgN", "space_group": "Cmcm", "property": "relaxed structure and formation energy", "method": {"name": "r²SCAN+rVV10", "program": "dft", "known_error": "On layered crystals in our tests, it missed measured formation enthalpies by 0.08 eV per atom and volumes by 1.9% on average. Its competing phases and elements may have used any of our builds. Put on one zero, their energies agreed within 0.13 meV per atom in nine of ten, but about one magnetic run in fifty ended in another state."}, "notes": ["A learned potential took the relaxation's first steps, and DFT finished it. No distortion of lower symmetry was looked for, except any that an order of spins or orbitals brings, so the crystal may be unstable against one.", "The hull is built from a list of measured and predicted phases of these elements, in the same method. Most of those were relaxed by a learned potential and then loosely by DFT, which in a few left the potential's cell as it was.", "The states at the Fermi level are averaged over about 0.1 eV.", "A label such as Ca1 counts that element's sites, in the structure's order.", "The formation energy is relative to fcc Ca, hcp Mg and N₂ molecules.", "Our list of phases has no other structure of this formula, so none was compared.", "r²SCAN+rVV10 can give a metal moments that are too large, or that the real one lacks, and can choose the wrong order."], "caution": "Some of these results are doubtful; see the notes after them.", "values": {"formation_energy_eV_per_atom": -0.462, "energy_above_hull_meV_per_atom": 37, "cohesive_energy_eV_per_atom": 3.04, "band_gap_eV": 0.0, "states_at_fermi_level_per_eV_per_atom": 0.43, "unenhanced_sommerfeld_coefficient_mJ_per_K2_per_mol_of_atoms": 1.01, "density_g_per_cm3": 1.95, "volume_Å3_per_atom": 28.15, "magnetic_order": "ferromagnetic", "kind_of_order_is_decided_in_this_method": false, "net_moment_μB_per_formula_unit": 0.28, "dimensions_of_bonding": 2, "is_polar": false, "nearest_neighbours_Å": {"Ca–N": 2.33, "Ca–Mg": 3.42}, "neighbours": {"Ca1": "2 N at 2.49 Å (180° apart), 8 Ca (2 at 3.36, 4 at 3.49 and 2 at 3.59 Å) and 4 Mg at 3.76 Å", "Ca2": "2 N at 2.53 Å (174° apart), 8 Ca (4 at 3.49 and 4 at 3.51 Å) and 3 Mg (2 at 3.63 and 1 at 3.71 Å)", "Ca3": "1 N at 2.33 Å, 2 Ca at 3.32 and 3.36 Å and 2 Mg at 3.42 Å", "Mg": "11 Ca at 3.42 to 3.76 Å", "N": "6 Ca (2 at 2.33, 2 at 2.49 and 2 at 2.53 Å) [NCa₆ octahedron]"}, "lowest_mixture_of_other_formulas": [{"formula": "Ca2N", "space_group": "R-3m", "share_of_atoms": 0.5, "formation_energy_eV_per_atom": -0.931, "structure_is_from": "the Materials Project"}, {"formula": "CaMg2", "space_group": "P6_3/mmc", "share_of_atoms": 0.25, "formation_energy_eV_per_atom": -0.133, "structure_is_from": "the Materials Project"}, {"formula": "Ca", "share_of_atoms": 0.25}], "energy_above_that_mixture_meV_per_atom": 37}, "structure": {"cell": {"a": 5.062, "b": 18.574, "c": 7.185}, "sites": [["Ca", "4a", 0, 0, 0], ["Ca", "4c", 0, 0.4142, 0.25], ["Ca", "8f", 0, 0.1808, 0.5188], ["Mg", "4c", 0, 0.6141, 0.25], ["N", "4c", 0, 0.907, 0.25]], "relaxed_in": "r²SCAN+rVV10", "before_relaxation": {"source": "a calculated one from the Alexandria database", "space_group": "Cmcm", "cell": {"a": 5.104, "b": 18.583, "c": 7.247}, "sites": [["Ca", "4a", 0, 0, 0], ["Ca", "4c", 0, 0.4127, 0.25], ["Ca", "8f", 0, 0.1814, 0.5185], ["Mg", "4c", 0, 0.6157, 0.25], ["N", "4c", 0, 0.9068, 0.25]]}}, "notes_on_the_results": {"notes": ["The strongest bonds, judged by their lengths, form layers, and the shortest contact between those is Ca–Ca at 3.62 Å.", "The relaxed crystal is itself among the listed phases, one from Alexandria.", "The magnetic order is undecided, since no order with opposed spins was tried.", "The Ca–Ca contact of 3.62 Å isn't counted as a bond, but is at most 5% longer than the bonds in Ca metal, so the crystal's bonding may well be three-dimensional after all."]}, "run_times": {"relaxation_and_ground_state": ["The learned potential PET-MAD, first guess at the structure, which DFT may not use (12 atoms): 12 s on 4 vCPUs (AMD EPYC).", "r²SCAN+rVV10 single point, 6 runs (12 atoms): from 7 s (135 k-points, light settings) to 2.5 min (320 k-points, spin-polarised) on 4 vCPUs, summing to 5.7 min.", "r²SCAN+rVV10 relaxation (12 atoms, 144 k-points, spin-polarised, 5 steps): 1.9 min on 4 vCPUs (Intel Xeon 6975P-C).", "r²SCAN+rVV10 relaxation, 2 runs (12 atoms, 320 k-points, 4 steps): 17 s and 92 s (spin-polarised) on 16 vCPUs.", "r²SCAN+rVV10 relaxation (12 atoms, 144 k-points, 4 steps): 3 s on one H100 GPU.", "r²SCAN+rVV10 single point with band energies (12 atoms, 320 k-points, bands at 152 k-points, spin-polarised): 66 s on 16 vCPUs (AMD EPYC).", "Together these used 77 vCPU-minutes and 3 s of an H100."]}}